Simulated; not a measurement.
{"formula": "NpPtGa5", "space_group": "P4/mmm", "property": "plasma frequency and Fermi velocity", "method": {"name": "r²SCAN", "program": "The DFT code and BoltzTraP2 26.3.1", "known_error": "In our tests on 28 metals, its plasma frequencies missed the measured ones by 13% in the median and were mostly too high, most of all in the magnets Fe and FeSn, at 1.7 and 2.6 times the measured."}, "notes": ["BoltzTraP2 interpolated the bands from 948 irreducible k-points. The sums over the Fermi surface are at 300 K, without spin–orbit coupling, averaged over magnetic domains. The plasma frequency is Drude's, unscreened. All electrons are taken to have one mean free path λ, which isn't calculated. Correlations that make electrons heavier are left out.", "In reality an actinide's 5f bands are much changed by spin–orbit coupling and by correlation, which are left out, so these figures are only a rough guide wherever those bands reach the Fermi level.", "These are the figures of the magnetic order that is given, and can change much with that order.", "The remaining notes are on the crystal's structure and ground state.", "A partly filled 5f shell has several states in r²SCAN, and a calculation can end in one that is up to 0.1 eV per atom above the lowest, with another gap and another ranking of the magnetic orders. In our tests, r²SCAN's volumes for metals with moments on uranium, plutonium or americium ran from 6% too small to 15% too large.", "The ground state's moments on neptunium are the spins alone, without the orbital moments that spin–orbit coupling brings. The real moments on neptunium, and their order, may be quite different, and in many such metals they vanish.", "DFT can miss strong correlation in the 5f bands of neptunium, so the real states at the Fermi level may be quite different.", "r²SCAN can give a metal moments that are too large, or that the real one lacks, and can choose the wrong order."], "values": {"plasma_frequency_eV": 3.79, "rms_fermi_velocity_1e5_m_per_s": 5.24, "resistivity_times_mean_free_path_1e-16_ohm_m2": 19.4, "lowest_plasma_frequency_eV": 2.8, "highest_plasma_frequency_eV": 4.19, "resistivity_times_mean_free_path_along_best_axis_1e-16_ohm_m2": 16.3, "resistivity_times_mean_free_path_along_worst_axis_1e-16_ohm_m2": 31.7}, "structure": {"cell": {"a": 4.334, "c": 6.867}, "sites": [["Np", "1a", 0, 0, 0], ["Pt", "1b", 0, 0, 0.5], ["Ga", "1c", 0.5, 0.5, 0], ["Ga", "4i", 0, 0.5, 0.2978]], "relaxed_in": "r²SCAN", "starting_structure": "a calculated one from the Alexandria database"}, "ground_state": {"method": "r²SCAN", "program": "dft", "energy_above_hull_meV_per_atom": 0, "magnetic_order": "antiferromagnetic"}, "notes_on_the_results": {"notes": ["The plasma frequency is 4.19 eV in the ab plane and 2.80 along c, with a root mean square of 3.79. On their own k-mesh, these sums have 0.37 states per eV and atom at the Fermi level.", "The resistivity times λ is 16.3 × 10⁻¹⁶ Ω m² in the ab plane and 31.7 along c, with a harmonic mean of 19.4."]}, "run_times": {"this_property": ["r²SCAN single point with band energies, 8 runs (14 atoms, 320 k-points, spin-polarised): from 63 s (bands at 144 k-points) to 2.9 min (bands at 474 k-points) on 16 vCPUs (Intel Xeon), summing to 16 min.", "BoltzTraP2, band interpolation and Boltzmann transport, 4 runs (14 atoms, 16 bands): from 4 s (60 irreducible k-points) to 10 s (948 irreducible k-points) on 4 vCPUs, summing to 26 s.", "Together these used 4.3 vCPU-hours."]}}